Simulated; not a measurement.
{"formula": "Sr4Ge5Si2", "space_group": "P2/m", "property": "electric field gradients and quadrupole couplings", "method": {"name": "r²SCAN", "program": "dft", "known_error": "In our tests on 74 crystals, 83 quadrupole couplings of various elements lay typically 10% from the measured ones, and within 25% four times in five, though small ones can be far off."}, "notes": ["The gradients are for atoms at rest. Vzz is the tensor's principal value of largest size. A coupling is the size of eQVzz/h, for the isotope's tabulated quadrupole moment Q (Stone, IAEA, INDC(NDS)-0833, 2021). A site's number counts its element's sites in the structure's order."], "caution": "Some of these results are doubtful; see the notes after them.", "structure": {"cell": {"a": 7.244, "b": 4.717, "c": 8.135, "beta": 91.74}, "sites": [["Sr", "2m", 0.2343, 0, 0.3667], ["Sr", "2m", 0.2695, 0, 0.8686], ["Ge", "1b", 0, 0.5, 0], ["Ge", "2n", 0.0851, 0.5, 0.643], ["Ge", "2n", 0.389, 0.5, 0.1209], ["Si", "2n", 0.42, 0.5, 0.6226]], "relaxed_in": "r²SCAN", "starting_structure": "a calculated one from the Alexandria database"}, "values": {"sites": {"Sr1": {"Vzz_1e21_V_per_m2": 1.9, "asymmetry": 0.79, "isotope": "87Sr", "quadrupole_coupling_size_MHz": 14.0, "highest_NQR_line_MHz": 2.21}, "Sr2": {"Vzz_1e21_V_per_m2": -0.92, "asymmetry": 0.89, "isotope": "87Sr", "quadrupole_coupling_size_MHz": 6.82, "highest_NQR_line_MHz": 1.06}, "Ge1": {"Vzz_1e21_V_per_m2": -22.1, "asymmetry": 0.74, "Vzz_axis": "along b", "isotope": "73Ge", "quadrupole_coupling_size_MHz": 105, "highest_NQR_line_MHz": 16.6}, "Ge2": {"Vzz_1e21_V_per_m2": -9.81, "asymmetry": 0.11, "Vzz_axis": "along b", "isotope": "73Ge", "quadrupole_coupling_size_MHz": 46.5, "highest_NQR_line_MHz": 7.74}, "Ge3": {"Vzz_1e21_V_per_m2": -10.4, "asymmetry": 0.29, "Vzz_axis": "along b", "isotope": "73Ge", "quadrupole_coupling_size_MHz": 49.3, "highest_NQR_line_MHz": 8.17}, "Si": {"Vzz_1e21_V_per_m2": 1.07, "asymmetry": 0.93}}}, "ground_state": {"method": "r²SCAN", "program": "dft", "energy_above_hull_meV_per_atom": 56, "magnetic_order": "none"}, "notes_on_the_results": {"notes": ["By Löwdin's projections, Ge1's p orbital along the axis of Vzz holds 1.15 electrons, and the two across it 0.70 each on average; Ge2's p orbital along the axis of Vzz holds 1.13 electrons, and the two across it 0.86 each on average; Ge3's p orbital along the axis of Vzz holds 1.14 electrons, and the two across it 0.86 each on average. These counts move charge from anions to cations, so they compare only between sites with like neighbours, and to about 0.03 electron. In our tests such counts followed large changes of a gradient, but not always those of about 10%.", "At Sr1, Sr2 and Si, a coarser mesh of k-points may change the gradient by up to a quarter, or by 0.04 × 10²¹ V/m² where it is small.", "Where the asymmetry is near 1, Vzz's sign and axis say little."]}, "run_times": {"this_property": ["r²SCAN single point with electric field gradients, 2 runs (11 atoms): 13 s (700 k-points) and 19 s (324 k-points) on 16 vCPUs.", "r²SCAN single point (11 atoms, 324 k-points): 8 s on 16 vCPUs (AMD EPYC).", "Together these used 11 vCPU-minutes."]}}